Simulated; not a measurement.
{"formula": "CuMnO2", "space_group": "C2/m", "property": "the elastic constants, and the bulk, shear and Young's moduli, in a hybrid", "method": {"name": "small strains in a hybrid, starting from the crystal as relaxed in B3LYP", "program": "dft", "run_in": "B3LYP", "as_run": ["The DFT code strained the relaxed crystal in B3LYP. Its stresses aren't corrected for its coarse k-mesh, since r²SCAN may not hold this insulator's state."], "by_quantity": ["bulk modulus: B3LYP, Hill's mean"], "in_general": "The crystal is strained slightly along each independent direction, in the hybrid that relaxed it and its own magnetic order. Each cell's atoms are relaxed on a coarse k-mesh, and r²SCAN's change of stress on a fine one corrects for that, except in a magnetic or correlated insulator, or where a strain nearly closes r²SCAN's gap. The moduli are Hill's means at 0 K. The DFT code relaxes the crystal and each strained cell's atoms, and gives the stresses. Our own scripts combine them and fit the constants."}, "caution": "Some of these results are doubtful; see the notes after them.", "structure": {"cell": {"a": 5.816, "b": 2.897, "c": 5.923, "beta": 104.47}, "sites": [["Cu", "2a", 0, 0, 0], ["Mn", "2d", 0, 0.5, 0.5], ["O", "4i", 0.0861, 0, 0.3226]], "relaxed_in": "B3LYP", "starting_structure": "a calculated one from the Materials Project"}, "values": {"bulk_modulus_in_GPa": 105, "shear_modulus_in_GPa": 46, "Young's_modulus_in_GPa": 120}, "notes_on_the_results": {"notes": ["The DFT code strained the relaxed crystal in B3LYP. Its stresses aren't corrected for its coarse k-mesh, since r²SCAN may not hold this insulator's state.", "Elastic constants in GPa (atoms relaxed under strains of about 1%, x along a and y in the plane of a and b, averaged over magnetic domains): C₁₁ = 93.7, C₁₂ = 47.9, C₁₃ = 55.8, C₂₂ = 282, C₂₃ = 95.2, C₃₃ = 355, C₄₄ = 31.4, C₅₅ = 20.3, C₆₆ = 45.3, C₁₅ = −1.7, C₂₅ = −2.6, C₃₅ = −7.4, C₄₆ = −3.7.", "A polycrystal, by Hill's mean: bulk modulus 105 GPa, shear modulus 45.9 GPa, Young's modulus 120 GPa, Poisson's ratio 0.31. The crystal is so anisotropic that the mean is only a rough guide, since Reuss's and Voigt's bounds put the bulk modulus between 84.1 and 125 GPa and the shear modulus between 36.8 and 54.9 GPa."]}, "run_times": {"this_calculation": ["B3LYP relaxation in a fixed cell for the elastic constants, 13 runs (8 atoms, 63 k-points, spin-polarised): from 20 s (1 step) to 76 s (4 steps) on 16 vCPUs, summing to 9.6 min."]}}